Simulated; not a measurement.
{"formula": "SrAgSn3", "space_group": "Cmcm", "property": "optical response and colour of a metal", "method": {"name": "r²SCAN", "program": "dft", "known_error": "In our tests on 21 metals, its reflectance near 633 nm missed the measured one by 4 percentage points in the median, but by 19 to 28 in copper, TiN and AuAl₂, and in an earlier test by 38 in VN."}, "notes": ["The spectrum is that of independent particles, without local fields or spin–orbit coupling. The free electrons' damping isn't calculated, but taken as 0.1 eV. The transitions between bands are smeared by 0.1 eV, and their lifetimes, which would smooth peaks and dips, are left out.", "A reflectance is a flat surface's at normal incidence, and the colour is that of its mirror reflection in daylight. They and ε are means over polarisations. The film is free-standing and has that mean ε, and the sunlight is AM1.5G. The sphere is far smaller than the wavelength, and a value for a range is a mean over photon energy. The dip is the lowest clear local minimum from 390 to 750 nm, and its place is only rough.", "r²SCAN puts the filled d bands of Ag too high, so any transitions from them begin too low, in a true metal by some tenths of an eV.", "The lowest plasmon is taken as the first energy at which ε₁ rises through zero with an ε₂ under 2, or under 5 if that zero is sharp. The strongest peak of energy loss can lie far higher. Over 8 eV ε₁ often grazes zero, so the plasmon can be many eV wide, and another zero could have counted. Its energy hasn't been tested against measurement.", "The remaining notes are on the crystal's structure and ground state.", "r²SCAN puts grey tin, the reference for Sn, about 0.1 eV per atom too far below white tin, the metal (against the real difference in Mehl et al., arXiv:2010.07168). So a metal's formation energy can be about 0.1 eV too high for each Sn atom, as our fit to measured intermetallics also finds, with a wide scatter. That changes its energy above the hull only where elemental Sn is a competing phase."], "caution": "The crystal's structure or ground state is in some doubt; see the notes after the results.", "values": {"unscreened_plasma_energy_of_free_electrons_eV": 5.35, "least_unscreened_plasma_energy_over_polarisations_eV": 2.28, "polarisation_of_plasmon_and_onset": "along c", "lowest_plasmon_eV": 11.57, "interband_onset_eV": null, "reflectance_percent": {"450 nm": 59, "550 nm": 56, "633 nm": 54, "650 nm": 54}, "permittivity_at_633_nm": {"ε1": 2.9, "ε2": 19}, "dip_in_reflectance": {"wavelength_nm": 630, "reflectance_percent": 54}, "interband_ε2": {"0.5 eV": 37, "0.75 eV": 23, "1 eV": 18, "1.25 eV": 13, "1.5 eV": 14, "2 eV": 19, "3 eV": 15, "5 eV": 4.4}, "colour_CIELAB": {"L*": 80, "a*": -1, "b*": -3, "C*": 3}, "sunlight_absorbed_by_an_opaque_piece_percent": 38, "daylight_through_a_10_nm_film_percent": 21, "width_of_hyperbolic_range_eV": 0.72, "absorption_of_a_small_sphere_in_water_um2_per_um3": {"400 to 700 nm": 14, "700 to 1350 nm": 4.5}, "mean_interband_ε2_from_800_to_2500_nm": 19}, "structure": {"cell": {"a": 7.071, "b": 11.53, "c": 6.941}, "sites": [["Sr", "4c", 0, 0.2351, 0.25], ["Ag", "4c", 0, 0.6348, 0.25], ["Sn", "4c", 0, 0.8673, 0.25], ["Sn", "8e", 0.2711, 0, 0]], "relaxed_in": "r²SCAN", "starting_structure": "a calculated one from the Alexandria database"}, "ground_state": {"method": "r²SCAN", "program": "dft", "energy_above_hull_meV_per_atom": 54, "magnetic_order": "none"}, "notes_on_the_results": {"notes": ["The free electrons' plasma energy is 5.35 eV (6.1 along a, 2.3 along b and 6.6 along c). The plasmon is given for light polarised along c, where the crystal conducts best. With the transitions between bands, the lowest plasmon lies at 11.57 eV, where that polarisation's ε₁ rises through zero and ε₂, with the free electrons' part, is 0.45.", "Up to 8 eV, the mean ε₂ of the transitions between bands has a local peak of 21 at 2.3 eV. For light polarised along c, the ε₂ of the transitions between bands is already over 1 at 0.3 eV, the lowest energy that is looked at, so no onset is given. A clear window, in which it stays under 1 just above the plasmon, is looked for only where the plasmon lies under 5 eV.", "At 633 nm, by axis, ε is −3.5 + 15i along a, 16 + 23i along b and −3.7 + 19i along c. Depending on the polarisation, it reflects 54% along a, 51% along b and 57% along c, a contrast of 6 points.", "The absorption of a small sphere of it in water has no strong, clear peak between 0.5 and 5 eV, but rises to 119 μm² per μm³ by 5 eV. The sphere's plasmon needs ε₁ near −3.5 and a small ε₂.", "From 0.81 eV to 1.53 eV the crystal is hyperbolic: ε₁ is negative for one polarisation and positive for another, and in both larger in size than ε₂. The loss matters least at 0.92 eV, where ε is −52 + 36i along a, 12 + 7.2i along b and −47 + 28i along c. Its lower end is set by the positive ε₁, and just beyond it ε is 8.2 + 8.3i along b. Its upper end is set by the negative ε₁, and just beyond it ε is −13 + 14i along a.", "The remaining notes are on the crystal's structure and ground state.", "Another structure of this formula, one from OQMD in space group I4mm, lies 11 meV per atom below the crystal."]}, "run_times": {"this_property": ["r²SCAN single point with independent-particle optics (10 atoms, 240 k-points, 120-point k-mesh for the optics, 161 bands, k·p interpolation between the k-points): 3.6 min on 4 vCPUs (Intel Xeon)."]}}